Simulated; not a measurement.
{"formula": "NaGaCr4S8", "space_group": "F-43m", "property": "Bader charges", "method": {"name": "r²SCAN, with Bader's analysis of the density", "program": "our DFT code", "known_error": "In our tests on over 100 crystals, our DFT code's and VASP's mean charges of an element differed by 0.01 e in the median, and by about 0.3 e at most, in perchlorates, where our DFT code's match a calculation with all the electrons."}, "notes": ["Sites are numbered by element in the order of the structure's list, and are given only where an element's atoms differ by 0.05 e or more.", "A Bader charge is not an oxidation state: in a salt it's usually smaller, and in an alloy it also counts how the atoms share the space.", "Our own script averages the atoms' charges, and gives any maximum of the density on a bond between two like atoms of a non-metal or metalloid to those atoms.", "The remaining notes are on the crystal's structure and ground state.", "r²SCAN can choose the wrong magnetic order, or give one to a crystal that really has none."], "caution": "The crystal's structure or ground state is in some doubt; see the notes after the results.", "structure": {"cell": {"a": 10.188}, "sites": [["Na", "4a", 0, 0, 0], ["Ga", "4c", 0.25, 0.25, 0.25], ["Cr", "16e", 0.6289, 0.6289, 0.6289], ["S", "16e", 0.3827, 0.3827, 0.3827], ["S", "16e", 0.8583, 0.8583, 0.8583]], "relaxed_in": "r²SCAN", "starting_structure": "a calculated one, made by putting other elements into a structure from the Materials Project or the Crystallography Open Database and relaxing it with the learned potential PET-OMat"}, "values": {"mean_charges_e": {"Na": 0.83, "Ga": 1.31, "Cr": 1.41, "S": -0.97}, "charges_of_unlike_sites_e": {"S1": -1.01, "S2": -0.94}, "mean_basin_volumes_Å3": {"Na": 8.6, "Ga": 13.9, "Cr": 9.9, "S": 25.3}}, "ground_state": {"method": "r²SCAN", "program": "our DFT code", "energy_above_hull_meV_per_atom": 25, "magnetic_order": "antiferromagnetic"}, "notes_on_the_results": {"notes": ["The remaining notes are on the crystal's structure and ground state.", "Without a U, the gap in r²SCAN of a compound with moments on an open d shell can be several times too narrow."]}, "run_times": {"this_property": ["Our DFT code, r²SCAN single point with Bader charges (28 atoms, 108 k-points, spin-polarised): 32 s on 16 vCPUs (AMD EPYC)."]}}